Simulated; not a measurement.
{"formula": "Hf3Te2", "space_group": "I4/mmm", "property": "one free layer's structure and bands, and the energy to peel it off the crystal", "method": {"name": "r²SCAN+rVV10", "program": "dft", "known_error": "In our tests its exfoliation energies lay within the wide scatter of measurements for three crystals and 35% under the one measurement for a fourth, and of gapless layers only graphene has been compared, whose work function it put 0.3 eV too low."}, "notes": ["The layer's values leave out spin–orbit coupling.", "The shortest contact between the crystal's layers is Te–Te.", "The layer was relaxed with about 14 Å of vacuum between its images, keeping its symmetry, and wasn't tested for distortions or unstable vibrations. Its cell is converged to about 0.3% by its stress, with any steps made between relaxations in fixed cells.", "The space group and the ground state are the bulk crystal's, as are the sizes of the errors in the later notes, though their warnings about the method hold for the layer too."], "structure": {"free_layer": {"layer_group_in_its_standard_setting": "p4/mmm", "cell": {"a": 3.683, "b": 3.683, "gamma": 90.0}, "columns": ["element", "x", "y", "height_Å"], "atoms": [["Hf", 0.5, 0.5, -1.697], ["Hf", 0.0, 0.0, 0.0], ["Hf", 0.5, 0.5, 1.697], ["Te", 0.0, 0.0, -3.024], ["Te", 0.0, 0.0, 3.024]], "relaxed_in": "r²SCAN+rVV10"}, "bulk_crystal": {"cell": {"a": 3.683, "c": 18.253}, "sites": [["Hf", "2a", 0, 0, 0], ["Hf", "4e", 0, 0, 0.4064], ["Te", "4e", 0, 0, 0.1657]], "relaxed_in": "r²SCAN+rVV10", "starting_structure": "a calculated one from the Materials Project"}}, "values": {"exfoliation_energy_meV_per_Å2": 28.0, "exfoliation_energy_meV_per_atom": 76, "layer_band_gap_eV": 0.0, "layer_states_at_fermi_level_per_eV_per_atom": 0.36, "layer_work_function_eV": 4.08, "layer_magnetic_order": "none", "layer_thickness_between_outermost_nuclei_Å": 6.05, "layer_strain_when_freed_percent": 0.0, "layer_spacing_in_the_crystal_Å": 9.13, "shortest_contact_between_layers_Å": 4.03}, "ground_state": {"method": "r²SCAN+rVV10", "program": "dft", "energy_above_hull_meV_per_atom": 0, "magnetic_order": "none"}, "run_times": {"this_property": ["r²SCAN+rVV10 single point, 5 runs (5 atoms): from 13 s (225 k-points, cell with vacuum) to 75 s (1,800 k-points) on 4 vCPUs, summing to 3.6 min.", "r²SCAN+rVV10 single point (5 atoms, 1,800 k-points): 57 s on 16 vCPUs (AMD EPYC).", "r²SCAN+rVV10 relaxation in a fixed cell (5 atoms, 225 k-points, cell with vacuum, 3 steps): 25 s on 16 vCPUs (AMD EPYC).", "r²SCAN+rVV10 single point with band energies (5 atoms, 225 k-points, bands at 100 k-points, cell with vacuum): 12 s on 16 vCPUs (Intel Xeon).", "Together these used 40 vCPU-minutes."]}}